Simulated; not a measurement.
{"material": "amorphous SiO₂/largely crystalline HfO₂ with an oxide layer of 75% Sr and 25% Te", "family": "dipole layers between amorphous silica and largely crystalline hafnia", "design": {"dopant": "Te", "codopant": "Sr", "share": 75}, "added_cations_1e14_per_cm2": {"Sr": 5.44, "Te": 1.81}, "method": "Learned potentials made this structure. NEP89 quenched the two films, and PET-MAD relaxed them, and then, with every mass set to 25 u, melted the middle of the stack at 5000 K, held it at 3200 K for 4.5 ps, cooled it to 1400 K in 9 ps and then to 100 K, and relaxed it. r²SCAN at 500 eV (PAW, Γ point, dipole correction) then relaxed it for up to 12 steps, towards 0.12 eV/Å. Atoms tagged 0 stayed where the potentials put them, and those tagged 2 moved as one body. The undoped stacks' and crystalline oxides' values were calculated beforehand in the DFT code, with the same PAW files. A threshold shift is the vacuum step of a blank, which is the same stack with a layer of HfO₂, less this stack's.", "check_against_measurements": "This method missed its check: for six elements, differences between mean shifts were 0.32 V off, where 0.25 was allowed and predicting no change gives 0.44. That supports a large change's direction, and not its size. The other quantities are unchecked. Measured with Sr alone, in other stacks: the most negative of five caps of unknown dose (Kirsch et al., Applied Physics Letters, 2008), whose shifts were 0.25 to 0.6 V in size (Sivasubramani et al., VLSI Symposium 2007). No measured shift was compared for Te.", "limits": "There is no silicon channel, gate metal or fixed charge, and the layer was put at the interface by hand. The potentials have no explicit long-range electrostatics. PET-MAD's energies favour large dipoles more than r²SCAN's do, so it probably exaggerates differences between layers. The slab's free faces can set its gap. The melt's height is fixed by an assumed volume for each oxide, which the added thickness mostly repeats.", "note": "This is one small glass. Its step scatters from glass to glass by 0.6 to 1.2 V, depending on the layer, so only the mean of many is a prediction. A state's shares are as the DFT code divides it among the atoms, and another division would give other shares.", "zero_of_the_shifts": "The blank only adds HfO₂ to HfO₂, which should shift nothing, yet its vacuum step lies 0.26 ± 0.05 V from that of the stack with no layer, for an unknown cause. So the zero of these shifts is unsure by about that much, and those from the blank were mostly more negative than the measured ones.", "threshold_shift_of_all_cells_V": {"mean": -1.175, "standard_error": 0.09, "cells": 128, "mean_from_the_stack_with_no_layer": -0.911}, "r2SCAN": {"vacuum_step_hafnia_less_silica_eV": -0.154, "slab_gap_eV": 3.883, "highest_filled_state_shares": {"O": 0.9, "Si": 0.0, "Hf": 0.04, "Sr": 0.01, "Te": 0.05}, "lowest_empty_state_shares": {"O": 0.5, "Si": 0.03, "Hf": 0.01, "Sr": 0.05, "Te": 0.4}, "threshold_shift_V": -1.468, "largest_force_left_eV_per_angstrom": 0.083, "dopants": {"Sr": {"effective_coordination_number": 5.38, "oxygen_bond_angstrom": 2.524, "share_of_its_oxygens_on_Si": 0.37, "share_of_its_oxygens_on_Hf": 0.59}, "Te": {"effective_coordination_number": 3.22, "oxygen_bond_angstrom": 1.927, "share_of_its_oxygens_on_Si": 0.14, "share_of_its_oxygens_on_Hf": 0.43}}, "Si_O_Si_bridges": 44, "oxygens_on_one_Si": 8, "O_O_bonds": 0}, "structure_from_the_learned_potentials": {"cell_angstrom": [10.5, 10.5, 29.0], "elements": "O Si O Si O O O Si Si Si Si O O O O O O O Si O O O O O O O O Si Si O O O Si Si Si Si O O O O O Si O Si Si O O Si O O O Si Si Si O O Si O O O O O O O O O O Si Si O O Si O O O O Hf O Hf O Hf O O O O O O O Hf O O O O Hf O Hf Hf Hf Hf Hf O O O O O O O O Hf Hf O O O O O O O O Hf Hf O O Hf O Hf O O Hf O Hf O Hf O O Hf O Hf O Hf Hf O Hf O O O O Sr O Sr O O O O O Sr O Te Sr O Te Sr Sr", "tags": "111000110111011110001100110111010010110011110001111000000001000001000001122112111111121221121221221122221211112111222112122222222112112122121122111111111111111111", "positions_angstrom": [[8.336, 2.95, 12.14], [2.69, 1.391, 14.827], [6.218, 2.618, 9.351], [8.991, 2.382, 6.244], [5.299, 9.043, 7.144], [9.316, 6.219, 5.158], [2.031, 0.449, 10.6], [9.223, 2.18, 11.093], [4.609, 7.704, 7.726], [1.47, 6.449, 11.889], [5.241, 2.466, 10.65], [0.035, 7.179, 11.917], [9.418, 9.768, 7.506], [0.608, 9.546, 12.217], [7.222, 5.46, 9.876], [2.544, 6.956, 10.764], [4.146, 5.329, 9.457], [3.86, 3.095, 8.032], [1.38, 1.75, 6.603], [6.755, 5.609, 5.151], [2.308, 6.462, 13.265], [4.579, 7.886, 9.34], [10.026, 8.776, 5.157], [5.055, 3.831, 5.892], [5.469, 3.948, 11.366], [9.974, 3.182, 10.05], [8.08, 2.36, 7.598], [4.065, 6.689, 10.318], [0.355, 4.503, 10.022], [7.199, 5.5, 12.646], [10.437, 7.407, 7.356], [5.682, 1.289, 11.626], [5.292, 5.45, 5.824], [2.692, 6.386, 6.175], [2.811, 1.155, 9.362], [8.342, 5.941, 8.784], [5.264, 6.56, 11.377], [9.849, 5.637, 9.429], [0.071, 2.704, 6.517], [8.96, 0.892, 5.54], [1.762, 4.176, 9.339], [1.22, 0.527, 12.022], [0.894, 4.938, 11.54], [9.955, 8.653, 11.44], [9.948, 10.167, 6.008], [8.339, 5.241, 7.343], [8.464, 3.611, 5.325], [7.399, 1.643, 8.852], [8.386, 1.199, 10.063], [8.435, 8.878, 11.806], [1.781, 2.315, 15.831], [4.161, 2.634, 6.51], [5.199, 0.071, 7.658], [8.218, 5.172, 5.724], [0.951, 0.298, 6.005], [2.693, 2.35, 5.838], [10.4, 7.28, 5.725], [2.547, 5.174, 7.268], [3.906, 0.121, 8.637], [10.244, 8.731, 9.799], [8.208, 7.57, 8.625], [5.4, 6.366, 7.191], [3.919, 6.022, 5.141], [6.625, 0.3, 8.366], [1.715, 1.569, 8.167], [3.668, 2.274, 10.238], [4.995, 1.237, 6.532], [9.597, 8.398, 8.356], [3.162, 4.442, 8.596], [3.12, 7.67, 7.069], [1.366, 6.71, 5.324], [6.393, 5.329, 11.295], [2.942, 6.032, 20.016], [1.829, 9.595, 23.855], [1.83, 6.097, 23.859], [6.752, 1.82, 15.583], [4.22, 4.412, 19.678], [1.827, 2.594, 23.855], [6.659, 6.246, 18.662], [2.914, 9.591, 19.848], [9.442, 7.683, 19.68], [0.264, 6.113, 20.183], [10.406, 1.181, 17.944], [9.187, 6.616, 14.858], [2.574, 1.453, 18.625], [4.234, 4.347, 21.845], [2.597, 7.62, 18.09], [9.484, 4.352, 21.844], [2.98, 7.845, 23.43], [5.477, 9.604, 20.102], [8.181, 5.96, 19.991], [9.487, 7.844, 21.846], [4.964, 2.582, 20.176], [2.976, 0.845, 23.428], [6.755, 0.847, 22.042], [9.867, 5.758, 16.422], [0.394, 9.595, 22.326], [5.645, 6.096, 22.33], [1.562, 5.98, 18.468], [3.882, 7.844, 19.691], [9.48, 0.851, 21.843], [1.509, 4.347, 22.041], [9.52, 9.599, 23.794], [9.518, 2.599, 23.795], [6.301, 4.511, 15.364], [9.522, 6.096, 23.801], [6.232, 9.44, 16.126], [7.972, 5.452, 17.315], [5.211, 0.594, 15.936], [9.346, 1.054, 19.648], [6.759, 4.348, 22.039], [9.052, 3.866, 15.556], [5.102, 0.613, 17.885], [2.683, 4.149, 18.308], [4.23, 0.846, 21.845], [7.081, 6.096, 23.858], [4.271, 9.598, 23.803], [4.362, 6.771, 15.092], [4.088, 0.75, 19.708], [8.226, 0.847, 23.427], [10.298, 9.54, 20.024], [4.271, 6.094, 23.798], [8.23, 7.846, 23.429], [1.514, 7.846, 22.039], [2.976, 4.344, 23.429], [7.078, 2.598, 23.856], [6.761, 7.845, 22.041], [5.641, 2.598, 22.329], [7.08, 9.595, 23.856], [6.472, 9.474, 18.223], [7.836, 7.997, 18.505], [5.642, 9.595, 22.33], [10.468, 4.323, 18.108], [5.434, 6.072, 20.276], [0.391, 2.597, 22.326], [1.381, 5.598, 16.368], [8.228, 4.347, 23.429], [1.505, 0.846, 22.038], [1.239, 2.64, 17.795], [0.393, 6.098, 22.329], [0.253, 2.679, 20.201], [9.346, 4.257, 19.803], [4.236, 7.852, 21.848], [4.268, 2.596, 23.798], [7.873, 0.161, 18.777], [4.145, 2.149, 14.701], [6.206, 9.44, 11.242], [5.3, 7.714, 18.224], [6.337, 2.896, 13.466], [10.442, 1.486, 11.886], [3.182, 0.019, 15.599], [8.188, 2.747, 19.587], [4.57, 8.68, 13.113], [5.391, 4.725, 18.074], [3.749, 4.605, 16.019], [2.051, 1.011, 13.347], [7.418, 3.541, 16.553], [9.421, 4.84, 13.244], [10.351, 7.208, 17.905], [3.26, 7.982, 14.24], [6.816, 7.054, 14.66], [1.426, 9.699, 17.941]]}, "structure_after_r2SCAN": {"cell_angstrom": [10.5, 10.5, 29.0], "elements": "O Si O Si O O O Si Si Si Si O O O O O O O Si O O O O O O O O Si Si O O O Si Si Si Si O O O O O Si O Si Si O O Si O O O Si Si Si O O Si O O O O O O O O O O Si Si O O Si O O O O Hf O Hf O Hf O O O O O O O Hf O O O O Hf O Hf Hf Hf Hf Hf O O O O O O O O Hf Hf O O O O O O O O Hf Hf O O Hf O Hf O O Hf O Hf O Hf O O Hf O Hf O Hf Hf O Hf O O O O Sr O Sr O O O O O Sr O Te Sr O Te Sr Sr", "tags": "111000110111011110001100110111010010110011110001111000000001000001000001122112111111121221121221221122221211112111222112122222222112112122121122111111111111111111", "positions_angstrom": [[8.333, 2.847, 12.107], [2.744, 1.151, 14.843], [6.236, 2.606, 9.354], [8.991, 2.382, 6.244], [5.299, 9.043, 7.144], [9.316, 6.219, 5.158], [2.052, 0.407, 10.59], [9.259, 2.124, 11.062], [4.609, 7.704, 7.726], [1.462, 6.41, 11.876], [5.246, 2.428, 10.637], [0.027, 7.136, 11.867], [9.418, 9.768, 7.506], [0.597, 9.498, 12.194], [7.232, 5.436, 9.879], [2.554, 6.938, 10.776], [4.15, 5.306, 9.468], [3.86, 3.095, 8.032], [1.38, 1.75, 6.603], [6.755, 5.609, 5.151], [2.251, 6.364, 13.27], [4.576, 7.858, 9.341], [10.026, 8.776, 5.157], [5.055, 3.831, 5.892], [5.499, 3.89, 11.39], [9.969, 3.169, 10.033], [8.08, 2.36, 7.598], [4.074, 6.664, 10.331], [0.352, 4.484, 9.994], [7.235, 5.464, 12.648], [10.437, 7.407, 7.356], [5.663, 1.198, 11.56], [5.292, 5.45, 5.824], [2.692, 6.386, 6.175], [2.812, 1.143, 9.363], [8.342, 5.941, 8.784], [5.281, 6.514, 11.377], [9.851, 5.624, 9.408], [0.071, 2.704, 6.517], [8.96, 0.892, 5.54], [1.753, 4.151, 9.306], [1.243, 0.46, 12.016], [0.906, 4.901, 11.503], [9.957, 8.615, 11.409], [9.948, 10.167, 6.008], [8.339, 5.241, 7.343], [8.464, 3.611, 5.325], [7.411, 1.623, 8.854], [8.438, 1.157, 10.015], [8.437, 8.851, 11.745], [1.836, 2.033, 15.873], [4.161, 2.634, 6.51], [5.199, 0.071, 7.658], [8.218, 5.172, 5.724], [0.951, 0.298, 6.005], [2.693, 2.35, 5.838], [10.4, 7.28, 5.725], [2.547, 5.174, 7.268], [3.906, 0.121, 8.637], [10.277, 8.714, 9.777], [8.208, 7.57, 8.625], [5.4, 6.366, 7.191], [3.919, 6.022, 5.141], [6.625, 0.3, 8.366], [1.715, 1.569, 8.167], [3.665, 2.273, 10.231], [4.995, 1.237, 6.532], [9.597, 8.398, 8.356], [3.162, 4.442, 8.596], [3.12, 7.67, 7.069], [1.366, 6.71, 5.324], [6.411, 5.282, 11.314], [3.0, 5.651, 20.008], [1.891, 9.19, 23.838], [1.892, 5.692, 23.842], [6.814, 1.549, 15.579], [4.281, 4.03, 19.661], [1.889, 2.19, 23.838], [6.698, 5.893, 18.617], [2.968, 9.195, 19.836], [9.49, 7.285, 19.677], [0.317, 5.706, 20.168], [10.452, 0.778, 17.921], [9.362, 6.428, 14.837], [2.621, 1.053, 18.614], [4.296, 3.942, 21.828], [2.658, 7.232, 18.08], [9.545, 3.948, 21.827], [3.041, 7.441, 23.414], [5.529, 9.224, 20.074], [8.248, 5.509, 19.865], [9.549, 7.44, 21.829], [5.004, 2.196, 20.156], [3.038, 0.441, 23.411], [6.816, 0.443, 22.025], [9.954, 5.472, 16.375], [0.455, 9.19, 22.309], [5.706, 5.692, 22.313], [1.618, 5.605, 18.472], [3.943, 7.461, 19.677], [9.542, 0.447, 21.826], [1.571, 3.942, 22.024], [9.582, 9.194, 23.777], [9.58, 2.195, 23.778], [6.282, 4.195, 15.312], [9.584, 5.692, 23.784], [6.26, 9.136, 16.093], [7.902, 5.336, 17.054], [5.265, 0.313, 15.947], [9.404, 0.633, 19.624], [6.82, 3.944, 22.022], [9.048, 3.64, 15.426], [5.153, 0.277, 17.884], [2.71, 3.773, 18.321], [4.292, 0.442, 21.828], [7.143, 5.692, 23.841], [4.333, 9.193, 23.786], [4.417, 6.433, 14.978], [4.13, 0.367, 19.706], [8.287, 0.443, 23.41], [10.347, 9.14, 20.006], [4.333, 5.69, 23.782], [8.292, 7.441, 23.412], [1.576, 7.442, 22.022], [3.038, 3.94, 23.412], [7.139, 2.194, 23.839], [6.823, 7.441, 22.024], [5.702, 2.193, 22.312], [7.142, 9.191, 23.839], [6.509, 9.128, 18.211], [7.855, 7.662, 18.591], [5.704, 9.191, 22.313], [10.455, 3.967, 18.039], [5.497, 5.688, 20.248], [0.453, 2.192, 22.309], [1.451, 5.284, 16.341], [8.29, 3.943, 23.412], [1.567, 0.441, 22.022], [1.265, 2.257, 17.858], [0.455, 5.693, 22.312], [0.354, 2.282, 20.136], [9.418, 3.834, 19.795], [4.298, 7.448, 21.831], [4.329, 2.192, 23.781], [7.939, -0.2, 18.698], [4.199, 1.903, 14.72], [6.146, 9.305, 11.433], [5.345, 7.35, 18.17], [6.364, 2.645, 13.451], [10.496, 1.461, 11.853], [3.242, -0.24, 15.573], [8.258, 2.328, 19.625], [4.423, 8.54, 13.166], [5.429, 4.354, 18.035], [3.768, 4.268, 16.005], [2.081, 0.875, 13.349], [7.468, 3.304, 16.477], [9.442, 4.751, 13.165], [10.401, 6.86, 17.903], [3.266, 7.721, 14.356], [6.904, 6.725, 14.912], [1.467, 9.305, 17.926]]}, "run_times": ["melt and quench of 2 cells with the learned potential PET-MAD, 64 runs (162 atoms): 2,706 to 5,179 s each on 4 vCPUs (AMD EPYC, Intel Xeon).", "r²SCAN relaxation, 128 runs (162 atoms): 121 to 1,333 s each on 16 vCPUs (AMD EPYC, Intel Xeon).", "HSE06 single point, 4 runs (162 atoms): 609 to 1,243 s each on 16 vCPUs (AMD EPYC, Intel Xeon)."]}